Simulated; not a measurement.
{"formula": "Tl2SiS3", "space_group": "P-1", "property": "point defect", "of": {"defect": "S on Si's site"}, "method": {"name": "r²SCAN+rVV10 supercell at one k-point, searched from several starting structures in PBEsol, corrected for its size, and set against HSE06's band edges", "program": "VASP 6.6.1, with our DFT code for the band edges and the permittivity, and pydefect 0.10.1 for the correction", "known_error": "This sort of defect wasn't checked systematically, but donors' levels deeper than 0.1 eV were 0.4 eV from measured ones on average, and anion vacancies' 0.6 eV, and localised holes were up to 0.8 eV too deep; formation energies were 0.5 eV off for Schottky and Frenkel pairs, nearly all in halides, and a like calculation of neutral oxygen vacancies was 0.8 eV off."}, "notes": ["Charges from +2 to −4 were calculated, in a supercell of 48 atoms whose images lie 10.7 Å apart. There, at one mean-value k-point, away from Γ, VASP relaxed 28 defect structures with PBEsol, and then, with r²SCAN+rVV10, the best at each charge that the defect held. A relaxation stops, often at its first step in the second functional, once it is predicted to gain under 4 meV more in the first or 8 meV in the second, and that gain is counted. One that runs out of steps may have up to 50 meV left. The size correction (after Kumagai and Oba) uses a static permittivity of 12 to 22 by axis.", "The remaining notes are on the crystal's structure and ground state.", "The gap in r²SCAN+rVV10 is typically 20 to 30% too narrow, by our tests.", "With spin–orbit coupling a gap in r²SCAN+rVV10 is usually too narrow, so it needn't be nearer the real one than the gap without."], "caution": "Some of these results are doubtful; see the notes after them.", "values": {"host_band_gap_eV": 2.64, "stable_charges": null, "transition_levels": [{"charges": "0/-1", "above_valence_band_eV": null, "below_conduction_band_eV": null}, {"charges": "-1/-2", "above_valence_band_eV": 1.54, "below_conduction_band_eV": 1.1, "kind": "hole localised at the defect"}, {"charges": "-2/-4", "above_valence_band_eV": 1.88, "below_conduction_band_eV": 0.76}], "formation_energy_with_fermi_level_at_valence_band_top_eV": {"0": 0.85, "-1": 1.86, "-2": 3.4, "-3": 5.49, "-4": 7.17}, "formation_energy_with_fermi_level_in_mid_gap_eV": 0.54, "growth_for_these_energies": {"favours_the_defect": "most", "chemical_potentials_from_elements_at_0_K_eV": {"S": 0.0, "Si": -2.66}, "in_equilibrium_with": ["elemental S", "solid Tl₄SiS₄ from the Materials Project"]}, "opposite_growth": {"chemical_potentials_from_elements_at_0_K_eV": {"S": -1.33, "Si": 0.0}, "in_equilibrium_with": ["elemental Si", "solid Tl₄SiS₄ from the Materials Project"], "adds_to_formation_energy_eV": 3.99}, "unpaired_electrons": {"0": 0, "-1": 1, "-2": 0, "-4": 0}}, "structure": {"cell": {"a": 6.549, "b": 6.681, "c": 8.328, "alpha": 68.2, "beta": 90.86, "gamma": 68.52}, "sites": [["Tl", "2i", 0.0592, 0.1115, 0.1713], ["Tl", "2i", 0.3112, 0.2574, 0.6098], ["Si", "2i", 0.4538, 0.4318, 0.1789], ["S", "2i", 0.1277, 0.5076, 0.2269], ["S", "2i", 0.2996, 0.7474, 0.5977], ["S", "2i", 0.479, 0.7511, 0.9962]], "relaxed_in": "r²SCAN+rVV10", "starting_structure": "a calculated one from the Materials Project"}, "ground_state": {"method": "r²SCAN+rVV10", "program": "our DFT code", "energy_above_hull_meV_per_atom": 0, "magnetic_order": "none"}, "notes_on_the_results": {"notes": ["Aligned by the mean electrostatic potential, HSE06's valence-band top lies 0.21 eV below r²SCAN+rVV10's, and its conduction-band bottom 0.18 eV above r²SCAN+rVV10's, whose gap is 2.25 eV with the supercell's settings. These values leave out spin–orbit coupling, which narrows the ground state's gap by 0.13 eV. Unless it is said below, a deep level stays put while those edges move, so its depth changes by that edge's shift.", "The level (0/−1) isn't settled, since if the localised hole comes out too deep, it comes out too near the valence band. The crossing (0/−2) doesn't depend on that, and lies 1.27 eV above the valence-band top. At the level (−1/−2) the hole is localised on and around one S (one with 2 S neighbours). Its energy is taken from the orbital that it empties, in the distorted cell with that orbital filled, since r²SCAN would spread it out, and moves with the valence-band top from r²SCAN to HSE06. In our tests holes that spread this far over their neighbours came out 0.2 to 0.3 eV too deep in a cell of the usual size. The level (−2/−4) takes more than one electron at once (negative U), and there the charge −3 lies 0.20 eV higher.", "At a charge of 0, it has 3 S at 2.00 to 2.19 Å, where Si had 4 S at 2.08 to 2.18 Å (of which 1 S is now 3.73 Å away), and lies 1.2 Å off the site. At a charge of −2, it has 2 S at 2.08 Å, where Si had 4 S at 2.08 to 2.18 Å (of which 2 S are now 2.93 to 3.36 Å away), and lies 0.9 Å off the site. At a charge of −4, it has 1 S at 2.09 Å, where Si had 4 S at 2.08 to 2.18 Å (of which 3 S are now 2.96 to 3.53 Å away), and lies 1.2 Å off the site, and 2 S atoms have moved 0.7 to 0.9 Å away from the defect's site. At a charge of −1 the defect has the localised hole. 36% of its orbital is on one S, with 31% in all on two more S nearby. The first S's 2 bonds to S, of 2.08 Å, shorten by between 0.05 and 0.09 Å. The S moves 0.27 Å relative to those neighbours.", "The following capture's numbers are only for information, and aren't settled, since the carrier is loosely trapped, and in GaN such a one's emission came out 0.8 eV too low. At a charge of −1 the defect can capture an electron from the conduction-band bottom, which frees 1.10 eV. The atoms then move, by 6.3 amu^½ Å in mass-weighted distance, and give 0.42 eV to phonons, so the emission peaks at 0.68 eV. Of that relaxation, 0.19 eV is the correction for the cell's size, mostly for the ions' polarisation beyond it. The motion and its forces are only those within the cell. By the forces that set off that motion, the phonons' mean energy is 30 meV, and so the Huang–Rhys factor is 14. That makes the band 0.27 eV wide at half its height in the cold, and 0.37 eV at 300 K. The two states' parabolas cross 0.27 eV up, which is the classical barrier to capture without light. Any error in HSE06's gap passes into these energies.", "At a charge of −4 at least one starting structure didn't settle, or rearranged the whole cell, and is left out. At a charge of +2, r²SCAN+rVV10's own state would be stable. It is left out, since this method can't put a further hole's energy on the same footing as the trapped first one's, so the defect may well turn positive.", "These further numbers aren't settled. A state at a charge of +2 isn't counted, since this method can't put a further, loosely held hole on the same footing as the trapped first one. If it is counted, then by r²SCAN+rVV10's own states, at +2, +1, 0, −1, −2, −3 and −4, without the trapped one, (+2/0) lies 0.22 eV above the valence-band top.", "A separate search, for the crystal's doping limits, found this defect lower, with a formation energy at the valence-band top of 0.66 eV at a charge of +2. So which charges are stable isn't settled, nor is any level or energy that this undercuts. By a count of its electrons it could be a donor, but no run at a positive charge gave a state that is counted. r²SCAN's valence band lies above HSE06's, and may cover a donor level. So any level near that band may be wrong, and a positive charge may be stable.", "These numbers aren't settled, and are only for information. The charges that came out stable are 0, −1, −2 and −4. Counted from the valence-band top, the runs put the level (0/−1) at 1.01 eV.", "With the Fermi level less than 0.94 eV below the conduction-band bottom its energy is below zero, so it would form until it had pushed the Fermi level back.", "The charge −1 is stable by only 0.26 eV, which is within this method's error, so it may not be stable at all. Only the nearest neighbours are listed, so longer bonds may be left out. In such a compound of Tl, HSE06's gap may be too wide as well as too narrow, and the levels' depths err with it. The edges' error also passes into the formation energies of charged states, and of those with a shallow or localised carrier.", "The remaining notes are on the crystal's structure and ground state.", "Learned potentials relaxed some other structures of this formula and put them higher, and DFT didn't calculate them, so one may still be lower."]}, "run_times": {"this_property": ["Our DFT code, r²SCAN single point (12 atoms, 36 k-points): 9 s on 4 vCPUs (AMD EPYC).", "Our DFT code, r²SCAN single point (12 atoms, 120 k-points): 8 s on 16 vCPUs (AMD EPYC).", "Our DFT code, r²SCAN single point with band energies, 2 runs (12 atoms, 36 k-points): 6 s (bands at 53 k-points) and 10 s (bands at 102 k-points) on 16 vCPUs (AMD EPYC).", "Our DFT code, r²SCAN single point with band energies, 2 runs (12 atoms, 36 k-points): 12 s (bands at 15 k-points) and 16 s (bands at 30 k-points) on 4 vCPUs (AMD EPYC).", "Our DFT code, HSE06 single point with band energies (12 atoms, 36 k-points, bands at 4 k-points): 2.4 min on 16 vCPUs (AMD EPYC).", "Our DFT code, r²SCAN single point with band energies (12 atoms, 60 k-points, bands at 4 k-points): 11 s on 4 vCPUs (AMD EPYC).", "Our DFT code, r²SCAN DFPT Γ-point phonons, permittivity and Born charges with their ground state (12 atoms, 48 k-points, further k-points of its own for the field's response): 44 s on 16 vCPUs (AMD EPYC).", "Our DFT code, r²SCAN DFPT Γ-point phonons with their ground state (12 atoms, 210 k-points): 83 s on 16 vCPUs (AMD EPYC).", "pydefect, finite-size charge corrections, 37 runs: 2 to 6 s each on 4 vCPUs (AMD EPYC), summing to 1.7 min.", "Its runs, timed or not, include those on the perfect crystal, and any on an element, but not those behind its hull of competing phases."]}}